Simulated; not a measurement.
{"formula": "MnFeAl2", "space_group": "I4/mmm", "property": "Bader charges", "method": {"name": "r²SCAN, with Bader's analysis of the density", "program": "our DFT code", "known_error": "In our tests on over 100 crystals, our DFT code's and VASP's mean charges of an element differed by 0.01 e in the median, and by about 0.3 e at most, in perchlorates, where our DFT code's match a calculation with all the electrons."}, "notes": ["A Bader charge is not an oxidation state: in a salt it's usually smaller, and in an alloy it also counts how the atoms share the space.", "Our own script averages the atoms' charges, and gives any maximum of the density on a bond between two like atoms of a non-metal or metalloid to those atoms.", "Electrons between the atoms, as in an electride, count as an atom's unless the density has a maximum there.", "The remaining notes are on the crystal's structure and ground state.", "r²SCAN can give a metal moments that are too large, or that the real one lacks, and can choose the wrong order."], "structure": {"cell": {"a": 3.808, "c": 7.377}, "sites": [["Mn", "2a", 0, 0, 0], ["Fe", "2b", 0, 0, 0.5], ["Al", "4d", 0, 0.5, 0.25]], "relaxed_in": "r²SCAN", "starting_structure": "a calculated one from the Alexandria database"}, "values": {"mean_charges_e": {"Mn": -0.35, "Fe": -0.98, "Al": 0.66}, "mean_basin_volumes_Å3": {"Mn": 14.7, "Fe": 16.6, "Al": 11.1}}, "ground_state": {"method": "r²SCAN", "program": "our DFT code", "energy_above_hull_meV_per_atom": 0, "magnetic_order": "antiferromagnetic"}, "run_times": {"this_property": ["Our DFT code, r²SCAN single point with Bader charges (8 atoms, 810 k-points, spin-polarised): 32 s on 4 vCPUs (AMD EPYC)."]}}